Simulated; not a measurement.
{"formula": "Ti2CO", "space_group": "I4_1/amd", "property": "optical response and colour of a metal", "method": {"name": "r²SCAN", "program": "dft", "known_error": "In our tests on 21 metals, its reflectance near 633 nm missed the measured one by 4 percentage points in the median, but by 19 to 28 in copper, TiN and AuAl₂, and in an earlier test by 38 in VN."}, "notes": ["The spectrum is that of independent particles, without local fields or spin–orbit coupling. The free electrons' damping isn't calculated, but taken as 0.1 eV. The transitions between bands are smeared by 0.1 eV, and their lifetimes, which would smooth peaks and dips, are left out.", "A reflectance is a flat surface's at normal incidence, and the colour is that of its mirror reflection in daylight. They and ε are means over polarisations. The film is free-standing and has that mean ε, and the sunlight is AM1.5G. The sphere is far smaller than the wavelength, and a value for a range is a mean over photon energy. The dip is the lowest clear local minimum from 390 to 750 nm, and its place is only rough.", "The lowest plasmon is taken as the first energy at which ε₁ rises through zero with an ε₂ under 2, or under 5 if that zero is sharp. The strongest peak of energy loss can lie far higher."], "caution": "The crystal's structure or ground state is in some doubt; see the notes after the results.", "values": {"unscreened_plasma_energy_of_free_electrons_eV": 5.73, "least_unscreened_plasma_energy_over_polarisations_eV": 2.69, "polarisation_of_plasmon_and_onset": "across c", "lowest_plasmon_eV": 7.39, "interband_onset_eV": null, "reflectance_percent": {"450 nm": 28, "550 nm": 48, "633 nm": 62, "650 nm": 63}, "permittivity_at_633_nm": {"ε1": -6.2, "ε2": 10}, "dip_in_reflectance": {"wavelength_nm": 400, "reflectance_percent": 20}, "interband_ε2": {"0.5 eV": 21, "0.75 eV": 27, "1 eV": 21, "1.25 eV": 17, "1.5 eV": 13, "2 eV": 9.0, "3 eV": 4.0, "5 eV": 9.7}, "plasmonic_quality_−ε1/ε2_at_633_nm": 0.62, "colour_CIELAB": {"L*": 75, "a*": 5, "b*": 25, "C*": 26}, "sunlight_absorbed_by_an_opaque_piece_percent": 38, "daylight_through_a_10_nm_film_percent": 49, "width_of_hyperbolic_range_eV": 0.0, "absorption_of_a_small_sphere_in_water_um2_per_um3": {"400 to 700 nm": 32, "700 to 1350 nm": 5.3}, "mean_interband_ε2_from_800_to_2500_nm": 20}, "structure": {"origin_choice": 2, "cell": {"a": 4.274, "c": 8.729}, "sites": [["Ti", "8e", 0, 0.25, 0.1105], ["C", "4a", 0, 0.75, 0.125], ["O", "4b", 0, 0.25, 0.375]], "relaxed_in": "r²SCAN", "starting_structure": "a calculated one from the Alexandria database"}, "ground_state": {"method": "r²SCAN", "program": "dft", "energy_above_hull_meV_per_atom": 25, "magnetic_order": "none"}, "notes_on_the_results": {"notes": ["The free electrons' plasma energy is 5.73 eV (6.7 across c and 2.7 along c). The plasmon is given for light polarised across c, where the crystal conducts best. That polarisation's ε₁ first rises through zero at 2.50 eV, but with an ε₂ of 4.3 that is too damped to count as a plasmon. With such a loss a zero counts only if its width is under a fifth of its energy, and this one's width is 1.20 eV. The lowest zero that is sharp, or has little loss, is the plasmon at 7.39 eV. By axis, the lowest plasmons are: 7.39 eV (a zero at 2.50 eV is too damped) across c and none under 8 eV (a zero at 0.44 eV is too damped) along c.", "Up to 8 eV, the mean ε₂ of the transitions between bands has a local peak of 10 at 4.7 eV. For light polarised across c, the ε₂ of the transitions between bands is already over 1 at 0.3 eV, the lowest energy that is looked at, so no onset is given. A clear window, in which it stays under 1 just above the plasmon, is looked for only where the plasmon lies under 5 eV.", "Between 0.5 and 5 eV, a small sphere of it in water absorbs with its most prominent peak at 2.22 eV, where its cross-section for each volume is 42 μm² per μm³ and ε is −2.6 + 4.2i for the polarisation that absorbs most. The sphere's plasmon needs ε₁ near −3.5 and a small ε₂.", "From 0.45 eV to 1.29 eV, ε₁ is negative for one polarisation and positive for another, and that is the widest of several such stretches. But to count as hyperbolic it has to be larger in size than ε₂ in both, and no such range is 0.05 eV wide. Within that stretch it comes nearest at 0.60 eV, where ε is −115 + 34i across c and 26 + 36i along c.", "The remaining notes are on the crystal's structure and ground state.", "The crystal lies 25 meV per atom above another structure of this formula, one from our own calculations in space group R-3m."]}, "run_times": {"this_property": ["r²SCAN single point with independent-particle optics (8 atoms, 800 k-points, 48 empty bands): 8.7 min on 4 vCPUs (AMD EPYC)."]}}